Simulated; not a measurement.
{"formula": "CaAg2InF8", "space_group": "P2/m", "property": "magnetic ordering temperature, exchange couplings and magnons", "method": {"name": "r²SCAN linear response, with a classical Monte Carlo", "program": "The DFT code and UppASD 6.0.2"}, "notes": ["These values belong to the calculated collinear order, which may well not be the real one, and another order would have others.", "The spins are turned slightly, with all the electrons free to relax, and the energy is mapped on E = −Σ J e·e over pairs of unit vectors, so a positive J favours parallel spins.", "The Curie–Weiss temperature is much rougher than an ordering temperature, and can have the wrong sign where couplings compete.", "A coupling's neighbours are the number of such pairs that an atom of its first site has, on average.", "The remaining notes are on the crystal's structure and ground state.", "Without a U, r²SCAN can turn an insulating oxide or halide with moments into a metal.", "r²SCAN can give a metal moments that are too large, or that the real one lacks, and can choose the wrong order."], "caution": "Some of these results are doubtful; see the notes after them.", "values": {"curie_temperature_K": 24, "mean_field_temperature_K": 105, "curie_weiss_temperature_K": 105, "model_keeps_the_order": true, "magnon_bandwidth_meV": 212, "spin_wave_stiffness_meV_Å2": 90, "exchange_stiffness_pJ_per_m": 0.23, "mean_spins_with_what_they_induce_μB": {"Ag": 0.5}, "chief_couplings": [{"pair": "Ag–Ag", "distance_Å": 3.71, "neighbours": 1, "J_meV": 22.3}, {"pair": "Ag–Ag", "distance_Å": 3.71, "neighbours": 1, "J_meV": 3.0}, {"pair": "Ag–Ag", "distance_Å": 3.92, "neighbours": 2, "J_meV": 0.23}, {"pair": "Ag–Ag", "distance_Å": 5.39, "neighbours": 2, "J_meV": 0.25}, {"pair": "Ag–Ag", "distance_Å": 5.39, "neighbours": 2, "J_meV": 0.11}, {"pair": "Ag–Ag", "distance_Å": 5.51, "neighbours": 2, "J_meV": 0.24}]}, "structure": {"cell": {"a": 5.508, "b": 3.916, "c": 7.415, "beta": 92.96}, "sites": [["Ag", "2m", 0.4986, 0, 0.7496], ["Ca", "1b", 0, 0.5, 0], ["In", "1f", 0, 0.5, 0.5], ["F", "2m", 0.2227, 0, 0.5126], ["F", "2m", 0.2465, 0, 0.0111], ["F", "2n", 0.2255, 0.5, 0.7415], ["F", "2n", 0.2329, 0.5, 0.28]], "relaxed_in": "r²SCAN", "starting_structure": "a calculated one from the Alexandria database"}, "ground_state": {"method": "r²SCAN", "program": "dft", "energy_above_hull_meV_per_atom": 42, "magnetic_order": "ferromagnetic", "kind_of_order_is_decided_in_this_method": false}, "notes_on_the_results": {"notes": ["An oxide or a halide without a gap is often a false metal, whose couplings can be far from the real crystal's.", "In this calculation it is a metal. Divalent silver is like divalent copper, for which KCuF₃ came out over four times too warm, and it has hardly been tested here.", "All of one atom's couplings add up to: Ag +27.0 meV. The model fades them out between 12 and 24 Å, and each sum is of the faded ones, though the chief couplings are given whole.", "In the model this order is stable against every small turn, so no spiral, canting or other order lies lower.", "Moments this small change their size as they turn, which the model leaves out, so the temperatures may be wrong by a factor of two or more.", "The magnons are from linear spin-wave theory without anisotropy. Their stiffness is the geometric mean of three principal values that run from 39 to 300 meV Å². The higher magnons would be broadened by the electrons' spin flips. The model holds these small moments at a fixed size, so its magnons may be far off.", "The response is on a k-mesh of 585 points, with a smearing of 0.1 eV. The DFT code warned that this smearing is too wide for a gap on that mesh, so the couplings may be far from those at 0 K.", "A metal's distant couplings converge slowly. In our test on 142 metals of up to 16 atoms, by the force theorem, a k-mesh 1.5 times as fine, with the couplings faded out by 36 Å, changed the mean-field temperature by a median 1%. It changed those stiffnesses and magnon speeds that we would give as values by a median 3%, and one in ten by over 14%, and it reversed the order's stability against small turns in 9 of the metals.", "The remaining notes are on the crystal's structure and ground state.", "The crystal's relaxation began in space group P-1 with 12 atoms in the primitive cell, and ended within 0.03 Å of the higher symmetry of space group P2/m.", "The magnetic order is undecided, since the lowest states are too close to rank with confidence.", "The ground state's Fermi level lies about 0.2 eV below a gap of about 2.3 eV, with 1 hole between them for every 12 atoms."]}, "run_times": {"this_property": ["r²SCAN single point (12 atoms, 96 k-points, spin-polarised, light settings): 8 s on 16 vCPUs (AMD EPYC).", "r²SCAN single point with exchange couplings (12 atoms, 585 k-points, spin-polarised): 8.0 min on 16 vCPUs (Intel Xeon).", "UppASD, classical Heisenberg Monte Carlo temperature scan with the model's ground state and spin waves (2 spins and 728 couplings per cell, supercells of some thousands of spins): 1.9 min on 2 vCPUs (AMD EPYC).", "Together these used 2.2 vCPU-hours."]}}